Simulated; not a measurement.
{"material": "amorphous Mg₄₅Ca₃₆Zr₁₉", "nominal_atomic_percent": {"Ca": 36.0, "Mg": 45.0, "Zr": 19.0}, "how_its_cells_were_made": "The learned potential PET-MAD-S 1.6 cooled 6 melts of about 100 atoms (starting temperature 1900 to 2000 K) at 20 to 22 K/ps, with its pressure corrected to DFT's, to 45% of their starting temperature, and then to 300 K in a few ps. VASP, in r²SCAN at one k-point, without spin, then relaxed each glass's atoms and volume at 0 K. So fast a quench leaves more disorder than a real glass has, and the composition may really crystallise or unmix.", "caution": "Some of these results are doubtful; see the notes after them.", "cell": "Number 4 of 6. One cell's values scatter about the glass's.", "atoms_in_the_cell": {"Ca": 36, "Mg": 45, "Zr": 19}, "structure": {"method": "A learned potential's quench, relaxed in r²SCAN by VASP.", "cubic_cell_side_angstrom": 14.389, "positions_angstrom": {"Ca": [[9.48, 2.21, 5.25], [11.67, 6.95, 1.14], [8.86, 8.71, 6.57], [12.22, 3.45, 3.04], [9.05, 5.85, 3.75], [0.22, 7.17, 8.91], [12.67, 14.15, 4.85], [1.87, 5.45, 6.21], [3.65, 8.8, 7.84], [9.11, 13.31, 2.2], [8.72, 3.39, 11.17], [9.4, 12.44, 6.07], [7.52, 9.74, 3.12], [9.23, 4.95, 7.89], [11.34, 9.87, 3.71], [0.09, 1.31, 11.05], [12.24, 6.87, 5.6], [12.35, 4.42, 10.74], [12.65, 1.08, 0.48], [5.04, 12.52, 2.8], [5.67, 6.43, 2.34], [6.49, 0.32, 5.22], [2.62, 5.8, 0.3], [12.58, 10.35, 7.07], [10.96, 0.89, 8.6], [12.74, 3.63, 6.77], [7.61, 4.52, 14.35], [3.6, 2.1, 6.91], [9.95, 11.5, 9.72], [5.89, 4.81, 6.18], [10.7, 7.9, 9.71], [0.64, 8.9, 1.96], [0.42, 5.56, 3.06], [14.04, 7.42, 12.61], [12.84, 11.92, 1.25], [12.36, 12.8, 12.09]], "Mg": [[3.5, 4.21, 3.62], [0.21, 1.0, 7.37], [13.96, 4.19, 14.1], [3.64, 5.33, 9.01], [6.21, 10.95, 6.11], [6.05, 3.72, 9.51], [0.9, 2.35, 4.62], [1.39, 4.65, 11.49], [10.92, 3.84, 14.02], [9.86, 10.25, 0.73], [1.19, 12.38, 10.89], [2.05, 9.65, 10.76], [4.24, 12.89, 6.91], [1.48, 11.44, 7.59], [2.11, 11.74, 1.45], [7.71, 1.65, 8.07], [0.98, 13.69, 13.71], [1.53, 2.63, 1.59], [9.27, 2.41, 1.99], [4.29, 9.44, 1.62], [13.42, 10.14, 10.33], [8.36, 7.72, 0.53], [8.41, 0.08, 10.9], [9.21, 12.3, 13.16], [11.43, 9.57, 12.7], [11.13, 1.4, 11.91], [3.19, 10.52, 4.73], [2.39, 14.18, 8.91], [13.41, 13.02, 8.81], [2.75, 8.81, 13.6], [0.76, 8.67, 5.56], [3.11, 7.53, 3.97], [6.33, 7.03, 8.63], [8.8, 1.01, 13.78], [6.61, 3.29, 3.41], [5.8, 8.04, 5.42], [0.93, 14.23, 2.51], [1.98, 13.77, 5.28], [3.81, 1.27, 3.39], [3.07, 7.01, 11.33], [0.24, 11.44, 4.26], [0.96, 3.61, 8.75], [7.3, 6.41, 11.27], [10.09, 6.48, 12.59], [0.41, 10.64, 13.24]], "Zr": [[4.64, 3.24, 0.77], [6.52, 12.05, 11.42], [6.41, 1.06, 1.44], [6.29, 13.3, 14.12], [5.66, 7.64, 13.54], [5.26, 9.12, 11.13], [6.91, 10.05, 9.07], [3.42, 2.49, 10.4], [5.47, 0.3, 9.7], [7.0, 12.91, 8.42], [3.87, 11.52, 13.17], [3.61, 14.07, 11.79], [8.19, 9.23, 12.1], [5.68, 1.75, 12.68], [4.76, 4.66, 12.29], [4.27, 11.69, 9.7], [6.74, 10.47, 14.17], [2.7, 2.48, 13.14], [3.68, 0.23, 0.43]]}}, "density": {"method": "The volume that VASP's r²SCAN gave after the learned potential's quench.", "known_error": "Against 31 measured amorphous metals it was 3% high on average, and its root-mean-square error in a change was 9%.", "g_per_cm3": 2.38}, "resistivity": {"method": "Calculated by the Kubo–Greenwood formula, in r²SCAN without spin, by our plane-wave PAW DFT code, at 500 eV on a shifted 3×3×3 mesh. The formula's delta function is broadened to a half-width of 0.1 eV at 1/e of its height. The conductivity is averaged over the axes. The structure is VASP's relaxed one, with no thermal motion, so the temperature enters only by the Fermi function. Spin–orbit coupling, localisation beyond the cell, and a real sample's impurities, voids and surfaces are left out.", "known_error": "It narrowly missed our bar on 93 measured amorphous metals with under 40% of Mn, Fe and Co. It was about 10% low on average, and the root-mean-square error of the logarithm was 26% (32% among films), against 53% for one constant. By a split made afterwards, the 71 that are based on transition metals give 21% against 28%, with 83% of clearly different pairs in the right order, where our bar is 85%. All ten that measure over 300 µΩ cm came out at 0.4 to 0.7 of that. Only one of the 93 held nitrogen, and none was a boride or phosphide of an early transition metal.", "at_300_k_microohm_cm": 114.0, "at_other_broadenings_microohm_cm": {"0.05 eV": 109.0, "0.2 eV": 115.0, "0.4 eV": 130.0}, "notes_on_the_results": {"cautions": ["Among the checked alloys that were calculated at 100 to 200 µΩ cm, one constant did as well as this method (22%), so a small difference from another such alloy may not be real."]}}, "density_of_states": {"method": "Our sums over the same levels, in r²SCAN without spin, by our plane-wave PAW DFT code, each broadened by exp(−x²/s²) with s = 0.15 eV, and counting both spins.", "known_error": "It wasn't checked against measurements. A measured Sommerfeld coefficient is larger than the bare one, by the electrons' coupling to vibrations and spins.", "at_the_fermi_level_per_ev_and_atom": 0.84}, "notes_on_the_results": {"caution": ["Some or all of this alloy's cells have partly unmixed, into domains about as wide as a cell. So the values can depend on the cell's size, and needn't be a uniform glass's."]}, "run_times": ["r²SCAN ground state and Kubo–Greenwood sums in our DFT code (100 atoms): 444 s on 16 vCPUs (AMD EPYC)."]}